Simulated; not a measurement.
{"formula": "TiNbVMo", "space_group": "F-43m", "property": "altermagnetism and spin splitting", "method": {"name": "r²SCAN", "program": "dft", "known_error": "Its classing of a given order agreed with a second analysis for all 137 antiferromagnets in our tests, so it is as sure as the calculated order and structure."}, "notes": ["In the calculated order, spins are opposed in half of the V–V pairs at 4.51 Å and in all at 6.38 Å. The real crystal's pattern can be another.", "The remaining notes are on the crystal's structure and ground state.", "A non-collinear magnetic order, of which none was calculated, may be lower.", "r²SCAN can give a metal moments that are too large, or that the real one lacks, and can choose the wrong order."], "caution": "The crystal's structure or ground state is in some doubt; see the notes after the results.", "structure": {"cell": {"a": 6.379}, "sites": [["Ti", "4a", 0, 0, 0], ["Nb", "4b", 0.5, 0.5, 0.5], ["V", "4c", 0.25, 0.25, 0.25], ["Mo", "4d", 0.75, 0.75, 0.75]], "relaxed_in": "r²SCAN", "starting_structure": "a calculated one from the Alexandria database"}, "values": {"is_altermagnet": false, "largest_spin_moment_within_a_sphere_μB": 1.86}, "ground_state": {"method": "r²SCAN", "program": "dft", "energy_above_hull_meV_per_atom": 27, "magnetic_order": "antiferromagnetic"}, "notes_on_the_results": {"notes": ["It isn't an altermagnet, since a translation takes one spin's atoms to the other's, which makes the two spins' bands the same at every k-point. None of the orders that were searched is one.", "The remaining notes are on the crystal's structure and ground state.", "In its magnetic order, a distortion strains the crystal by up to 1.1% and shifts atoms by up to 0.01 Å, which is averaged out in the structure that is given."]}}